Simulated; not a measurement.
{"formula": "NbMo2O6", "space_group": "P4_2nm", "property": "a calculation that gave no result", "of": {"calculation": "magnetocrystalline anisotropy", "settings": {"functional": "r2SCAN", "self-consistent": true}}, "method": {"name": "magnetocrystalline anisotropy, for the crystal as relaxed in r²SCAN+U (U = 2.7 eV on Mo)", "program": "dft"}, "notes": ["The remaining notes are on the crystal's structure and ground state.", "The gap in r²SCAN+U may be too narrow, but a U on Mo or W can also open a gap in a crystal that is really a metal.", "r²SCAN+U can choose the wrong magnetic order, or give one to a crystal that really has none.", "With a U, an order of the d orbitals can distort a crystal far more than it really does."], "caution": "The crystal's structure or ground state is in some doubt; see the notes after the results.", "structure": {"cell": {"a": 4.763, "c": 9.39}, "sites": [["Nb", "2a", 0, 0, 0], ["Mo", "2a", 0, 0, 0.3327], ["Mo", "2a", 0, 0, 0.6638], ["O", "4c", 0.1903, 0.1903, 0.1585], ["O", "4c", 0.2019, 0.2019, 0.8383], ["O", "4c", 0.2058, 0.2058, 0.4926]], "relaxed_in": "r²SCAN+U (U = 2.7 eV on Mo)", "starting_structure": "a calculated one from the Alexandria database"}, "ground_state": {"method": "r²SCAN+U", "program": "dft", "energy_above_hull_meV_per_atom": 10, "magnetic_order": "antiferromagnetic"}, "notes_on_the_results": {"notes": ["The anisotropy is not settled, since with spin–orbit coupling it is left with under 0.1 eV of gap. The finest k-mesh has 216 points, with a smearing of 0.1 eV.", "The remaining notes are on the crystal's structure and ground state.", "The crystal's relaxation began in space group P4_2/mnm with 18 atoms in the primitive cell, and didn't keep that symmetry.", "A U works against bonds between atoms of Mo or W, and favours moments in their place: in our tests with r²SCAN, it removed the pairs of MoO₂'s measured structure, and took the real La₂Mo₂O₇ from 9 to 67 meV per atom above the hull. Here such atoms have moments and lie near enough to bond, so those moments, the structure and any gap may be false, and the crystal may seem more stable than it is."]}, "run_times": {"this_calculation": ["r²SCAN single point with force-theorem magnetic anisotropy, stopped by an error (18 atoms, 64 k-points, spin-polarised): 35 s on 16 vCPUs (AMD EPYC).", "r²SCAN single point (18 atoms, 64 k-points, spin-polarised): 50 s on 4 vCPUs (AMD EPYC).", "r²SCAN single point (18 atoms, 216 k-points, spin-polarised): 32 s on 16 vCPUs (AMD EPYC).", "pymatgen, Ewald sums of magnetic dipoles: 1 s on 4 vCPUs (AMD EPYC).", "r²SCAN+SOC single point (18 atoms, 216 k-points): 94 s on 16 vCPUs (AMD EPYC).", "Together these used 46 vCPU-minutes."]}}